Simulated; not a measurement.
{"formula": "MgTc2O8", "space_group": "P-3m1", "property": "relaxed structure and formation energy", "method": {"name": "r²SCAN+rVV10", "program": "dft", "known_error": "On layered crystals in our tests, it missed measured formation enthalpies by 0.08 eV per atom and volumes by 1.9% on average. Its competing phases and elements may have used any of our builds. Put on one zero, their energies agreed within 0.13 meV per atom in nine of ten, but about one magnetic run in fifty ended in another state."}, "notes": ["A learned potential took the relaxation's first steps, and DFT finished it. No distortion of lower symmetry was looked for, except any that an order of spins or orbitals brings, so the crystal may be unstable against one.", "The hull is built from a list of measured and predicted phases of these elements, in the same method. Most of those were relaxed by a learned potential and then loosely by DFT, which in a few left the potential's cell as it was.", "In our tests the cohesive energies of 22 transition metals missed by 0.4 eV per atom on average, and a compound carries its elements' errors in proportion.", "The density takes Tc's mass number as 98.", "A label such as O1 counts that element's sites, in the structure's order.", "The formation energy is relative to hcp Mg, hcp Tc and O₂ molecules.", "Our list of phases has no other structure of this formula, so none was compared.", "Technetium has no stable isotope, so this crystal is radioactive.", "The gap in r²SCAN+rVV10 is typically 20 to 30% too narrow, by our tests."], "values": {"formation_energy_eV_per_atom": -1.822, "energy_above_hull_meV_per_atom": 0, "cohesive_energy_eV_per_atom": 5.27, "band_gap_eV": 3.63, "gap_is_direct": false, "least_direct_gap_eV": 3.65, "density_g_per_cm3": 3.45, "volume_Å3_per_atom": 15.25, "magnetic_order": "none", "dimensions_of_bonding": 2, "is_polar": false, "nearest_neighbours_Å": {"Tc–O": 1.69, "Mg–O": 2.05}, "neighbours": {"Mg": "6 O at 2.05 Å [MgO₆ octahedron]", "Tc": "4 O (1 at 1.69 and 3 at 1.72 Å) [TcO₄ tetrahedron]", "O1": "1 Tc at 1.69 Å", "O2": "1 Tc at 1.72 Å and 1 Mg at 2.05 Å"}, "shortest_distances_of_other_pairs_Å": {"Mg–Tc": 3.73}, "lowest_mixture_of_other_formulas": [{"formula": "Tc2O7", "space_group": "Pbca", "share_of_atoms": 0.818, "formation_energy_eV_per_atom": -1.387, "structure_is_from": "the Materials Project"}, {"formula": "MgO", "space_group": "Fm-3m", "share_of_atoms": 0.182, "formation_energy_eV_per_atom": -3.026, "structure_is_from": "the Materials Project"}], "energy_above_that_mixture_meV_per_atom": -138}, "structure": {"cell": {"a": 5.708, "c": 5.945}, "sites": [["Mg", "1a", 0, 0, 0], ["Tc", "2d", "1/3", "2/3", 0.2922], ["O", "2d", "1/3", "2/3", 0.5766], ["O", "6i", 0.1695, 0.8305, 0.1974]], "relaxed_in": "r²SCAN+rVV10", "before_relaxation": {"source": "a guess, made by putting other elements into another crystal's structure, and relaxing or resizing it with learned potentials", "space_group": "P-3m1", "cell": {"a": 5.699, "c": 6.261}, "sites": [["Mg", "1a", 0, 0, 0], ["Tc", "2d", "1/3", "2/3", 0.2798], ["O", "2d", "1/3", "2/3", 0.55], ["O", "6i", 0.1693, 0.8307, 0.1884]]}}, "notes_on_the_results": {"notes": ["Through its 6 O, Mg shares corners with 6 Tc. Through its 4 O, Tc shares corners with 3 Mg.", "The strongest bonds, judged by their lengths, form layers, and the shortest contact between those is O–O at 3.15 Å.", "No moments survive from a start with parallel spins.", "The band gap is indirect, from Γ to A. The least direct gap lies at A."]}, "run_times": {"relaxation_and_ground_state": ["The learned potential PET-MAD, first guess at the structure, which DFT may not use (11 atoms): 17 s on 4 vCPUs (Intel Xeon).", "r²SCAN+rVV10 single point (11 atoms, 4×4×4 k-mesh, spin-polarised): 8 s on 4 vCPUs (AMD EPYC).", "r²SCAN+rVV10 relaxation (11 atoms, 4×4×4 k-mesh, 8 steps): 11 s on 4 vCPUs (AMD EPYC).", "r²SCAN+rVV10 relaxation (11 atoms, 336 k-points, 2 steps): 6 s on 16 vCPUs (Intel Xeon).", "r²SCAN+rVV10 single point with band energies (11 atoms, 4×4×4 k-mesh, bands at 79 k-points): 6 s on 16 vCPUs (AMD EPYC).", "r²SCAN+rVV10 single point with band energies, 2 runs (11 atoms, 4×4×4 k-mesh): 5 s (bands at 9 k-points) and 9 s (bands at 47 k-points) on 4 vCPUs (AMD EPYC).", "Together these used 6.5 vCPU-minutes."]}}